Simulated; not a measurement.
{"formula": "Ba4Sc3UO12", "space_group": "Im-3m", "property": "electric field gradients and quadrupole couplings", "method": {"name": "r²SCAN", "program": "dft", "known_error": "In our tests on 74 crystals, none a known magnet or with a U, 83 quadrupole couplings lay typically 10% from the measured ones, but small ones can be far off, and in four salts with nearly degenerate d orbitals Fe's Mössbauer splittings were mostly 1.6 to 3 times too large."}, "notes": ["The gradients are for atoms at rest. Vzz is the tensor's principal value of largest size. A coupling is the size of eQVzz/h, for the isotope's tabulated quadrupole moment Q (Stone, IAEA, INDC(NDS)-0833, 2021). A site's number counts its element's sites in the structure's order.", "Spin–orbit coupling is left out, which can move the gradients at and beside U. In our tests it moved some heavy elements' by next to nothing, and Bi's in Bi₂Se₃ by over half.", "The gradients are those of the magnetic state, whose order, uneven filling of the orbitals or slight distortion can give a site a gradient or an asymmetry that the structure's symmetry forbids. Where it makes a site's atoms differ, the largest is given. An NQR line leaves out the hyperfine field of that order, which would split it.", "The remaining notes are on the crystal's structure and ground state.", "Without a U, r²SCAN can turn an insulating oxide or halide with moments into a metal.", "r²SCAN can give a metal moments that are too large, or that the real one lacks, and can choose the wrong order."], "caution": "Some of these results are doubtful; see the notes after them.", "structure": {"cell": {"a": 8.409}, "sites": [["Ba", "8c", 0.25, 0.25, 0.25], ["Sc", "6b", 0, 0.5, 0.5], ["U", "2a", 0, 0, 0], ["O", "12d", 0.25, 0, 0.5], ["O", "12e", 0.2453, 0, 0]], "relaxed_in": "r²SCAN", "starting_structure": "a calculated one from the Alexandria database"}, "values": {"sites": {"Ba": {"Vzz_1e21_V_per_m2": 6.11, "asymmetry": 0.0, "isotope": "137Ba", "quadrupole_coupling_size_MHz": 34.9, "highest_NQR_line_MHz": 17.4}, "Sc": {"Vzz_1e21_V_per_m2": 3.92, "asymmetry": 0.0, "Vzz_axis": "along ⟨100⟩ (towards a neighbouring O)", "isotope": "45Sc", "quadrupole_coupling_size_MHz": 20.9, "highest_NQR_line_MHz": 4.47}, "U": {"Vzz_1e21_V_per_m2": 0.0}, "O1": {"Vzz_1e21_V_per_m2": -3.01, "asymmetry": 0.0, "isotope": "17O", "quadrupole_coupling_size_MHz": 1.86, "highest_NQR_line_MHz": 0.558}, "O2": {"Vzz_1e21_V_per_m2": 0.7, "asymmetry": 0.0, "isotope": "17O", "quadrupole_coupling_size_MHz": 0.434, "highest_NQR_line_MHz": 0.13}}}, "ground_state": {"method": "r²SCAN", "program": "dft", "energy_above_hull_meV_per_atom": 50, "magnetic_order": "ferromagnetic"}, "notes_on_the_results": {"notes": ["Among the atoms of Sc, Vzz lies along 3 different directions.", "At Ba, O1 and O2, a coarser mesh of k-points may change the gradient by up to a quarter, or by 0.04 × 10²¹ V/m² where it is small.", "The remaining notes are on the crystal's structure and ground state.", "The ground state's Fermi level lies less than 0.1 eV below a gap of about 1.5 eV, with 1 hole between them for every 20 atoms. A functional without exact exchange, or a high symmetry, can spread out a carrier that the real crystal traps."]}, "run_times": {"this_property": ["r²SCAN single point with electric field gradients, 2 runs (20 atoms, spin-polarised): 25 s (7×7×7 k-mesh) and 40 s (9×9×9 k-mesh) on 16 vCPUs (Intel Xeon)."]}}